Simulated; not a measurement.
{"defect": "a dangling bond on O, backed by one Si", "passivant": "Cl in place of the O", "place": "3.3 Å into the amorphous SiO₂ from interface 1, the Si face, (0001), of 4H-SiC under SiO₂", "stack": "SiO₂ on the polar faces of 4H-SiC", "series": ["one dangling bond's passivants (at H191, a dangling bond on O, backed by one Si) in a stack of SiO₂ on the polar faces of 4H-SiC, by the passivant"], "model": "The clean cell has 282 atoms and is 11.1 × 11.1 Å in the plane. It repeats 15 Å of 4H-SiC and 11 Å of amorphous SiO₂, with no vacuum. In the plane the 4H-SiC has r²SCAN's lattice constant (a = 3.078 Å). The film is one small, fully bonded network of about 2.2 g/cm³, which stands in for the glass. Interface 1 has 11 Si–O bonds to the film, with one C adatom on three Si. Interface 2 has eight C–Si and three C–O bonds to the film. The cell is one of 48 networks that were annealed by switching bonds under a model of springs, with eight H atoms on chosen sorts of site. The learned potential PET-MAD relaxed the lowest, and r²SCAN chose among eight for a low energy, a clean gap, a small field in the channel and a usual density. The cell was aged until 47 anneals and pushes with PET-MAD proposed nothing that r²SCAN put 0.01 eV lower. r²SCAN then relaxed its atoms and its period. A real interface has many local structures, and this is only one.", "method": "Plane-wave PAW DFT in our DFT code, with waves that fade out about a cutoff of 510 eV and end at 561, the one k-point (¼, ¼, ¼) and 0.01 eV of Gaussian smearing. The meta-GGA r²SCAN and the screened hybrid HSE06 each relaxed all the atoms, at a fixed lattice. The learned potential PET-MAD, which knows no charge, relaxed 11 starts of the bare defect and 13 with the passivant, and proposed their forms. Rough neutral single points, and then the relaxed states' orbitals, suggested which charges could be stable with the Fermi level between about -1.6 and 4.7 eV on HSE06's scale below. No charge past ±4 was tried, nor past ±2 in a cell that differs from the clean one only by an O atom or an added H. r²SCAN relaxed the likeliest forms, and any that were built by rule, with the charge +1, 0 or −1 when bare and 0 with the passivant. HSE06 relaxed the lowest of them, and further starts. Each charge's lowest state was then solved again with a free spin and a search for lower electronic states. A charge counts only if it stays at the defect, and its periodic images are removed by this study's own solution of Komsa and Pasquarello's model for layered dielectrics. The single points are only of the charges that HSE06 holds. So small a cell can't show a shallow level. A layer's band edges are calculated apart, in the same functional on a k-mesh, and lined up by the potential at its inner atoms. They are the bulk material's, and lack a thin layer's confinement, though a monolayer's are those of the lone sheet. A crystal's have r²SCAN's shift from spin–orbit coupling, which nothing else has, and a glass's lie in the tails of its bands. No energy has vibrations or temperature.", "known_errors": "Against 10 measured activation energies of H₂'s reaction with dangling bonds and of the H's loss, with zero-point terms, HSE06 was 0.35 eV off on average (16% of their size). That missed our marks, but beat predicting no change between like cases. The others' mean misses were: HISS 0.36 eV (17%), r²SCAN 0.39 eV (18%). At the Si and Ge of a channel, its barriers counted from H₂ in the gas were on average 0.33 eV too low (21%), and its energies to free an H atom 0.48 eV too high (18%). Some of the measured barriers count from H₂ dissolved in the oxide, which could move that first error by 0.1 eV (6%) either way. Those are all in Si, SiGe, SiC or SiO₂, and no other material's, passivant's or step's energy was checked. r²SCAN's anharmonic X–H stretches were on average 2.6% from 12 measured ones, some of them on free surfaces. That failed our check, as it did no better between like cases than predicting no change. Against 10 measured levels of dangling bonds at Si and SiC under SiO₂, HSE06 was 0.58 eV off on average (28% of the gap). That failed our check, as it did no better between like cases than predicting no change. On Si its +1/0 levels were on average 0.31 eV too low (28%), and its 0/−1 levels 0.13 eV too high (12%). On SiC those of a C adatom over a second-layer C, which may not be the measured centre, were 2.01 eV too high (62%). On the hollow site, which was tried afterwards, its +1/0 level was 0.43 eV too low (13%), and its 0/−1 level 0.92 eV too high (28%). Against 46 measured levels of main-group defects in bulk crystals, placed in the middle of such stacks' channels, HSE06 gave a value for 43, and was 0.13 eV off on average (7% of the gap). That missed our marks, but beat predicting no change between like cases. Against 24 measured levels of transition metals placed likewise, HSE06 was 0.18 eV off on average (13% of the gap). That passed our check. Against 9 measured levels in insulators, which are less surely assigned, HSE06 gave a value for 7, and was 0.54 eV off on average (8% of the insulator's calculated gap), mostly too low. That missed our marks, but beat predicting no change between like cases. Against 36 measured valence offsets at insulators, HSE06 was 0.73 eV off on average (36% of their size), mostly too low. That missed our marks, but beat predicting no change between like cases. HSE06's isotropic hyperfine couplings were a median of 22% from 9 measured ones. That missed our marks, but beat predicting no change between like cases. This stack's HSE06 barrier for holes from 4H-SiC into amorphous SiO₂, at its (0001) face, is 0.64 eV (23%) under the median of 4 laboratories' measurements, which span 1.1 eV. This stack's HSE06 barrier for electrons from the valence edge of 4H-SiC into amorphous SiO₂, at its (0001) face, is 0.72 eV (12%) under one laboratory's measurement. A 4×4 k-mesh moved r²SCAN's formation energies of seven defects by up to 0.03 eV (about 1%) in a stack on Si that is 12 Å wide, and a Si vacancy's by 0.18 eV (about 5%) in one of 11 Å. The search for forms had one round unless the method says two, and it can miss a lower one, above all in a glass. After one round, a harder search put some charge over 0.1 eV lower in r²SCAN in 18 of 70 random defects, by 0.55 eV on average (19% of those formation energies) and up to 1.3. After two, a third round did so in 8 of 50 others, by 0.47 eV on average (23% of those formation energies) and up to 1.0. A state with fewer than two unpaired electrons had our DFT code's light search for lower electronic states, and its standard one lowered none of 180 such states. In 139 defects, VASP's r²SCAN levels on the same structures differed by 0.02 eV on average (0.8% of the first layer's HSE06 gap). In 73 cases drawn at random, a wider search from another seed found a passivated form over 0.1 eV lower in r²SCAN for 21, by up to 3.44 eV (74% of its binding energy). In 69 cases, VASP's r²SCAN binding energy on the same structures differed by 0.03 eV on average (0.5%).", "notes": ["Bare: The defect may have further levels in its own layer's wider gap, since a charge whose orbital lies in the bands of 4H-SiC can't be kept on it here.", "With the passivant: No other charge was run, as no form had an orbital at the defect that could take one in that range. This cell can't show a shallow level.", "With the passivant: The defect may have further levels in its own layer's wider gap, since a charge whose orbital lies in the bands of 4H-SiC can't be kept on it here."], "conventions": "Edges, levels and orbitals count from each functional's own valence edge of 4H-SiC, where that layer comes nearest to the bare defect. A built-in field makes that edge vary with depth, which moves any energy that changes the charge. A binding energy is what it takes to remove the passivant, and a reaction energy is negative where passivation gives energy off. An energy at an edge or at mid-gap has the Fermi level there in 4H-SiC, and each defect in its lowest held charge. Atoms keep their numbers in the clean stack, added ones follow those, and z runs across the layers. Each near atom is at its periodic image nearest the defect, so a bond may cross the cell's edge. An IAO charge is an atom's charge in our DFT code's intrinsic atomic orbitals.", "band_edges_eV": {"HSE06": {"4H-SiC": {"valence": 0.0, "conduction": 3.13}, "amorphous SiO₂": {"valence": -2.31, "conduction": 5.17}}, "HISS": {"4H-SiC": {"valence": 0.0, "conduction": 3.67}, "amorphous SiO₂": {"valence": -2.66, "conduction": 5.88}}, "TASK": {"4H-SiC": {"valence": 0.0, "conduction": 2.96}, "amorphous SiO₂": {"valence": -2.13, "conduction": 6.36}}, "r²SCAN": {"4H-SiC": {"valence": 0.0, "conduction": 2.6}, "amorphous SiO₂": {"valence": -1.88, "conduction": 4.48}}, "G₀W₀ from HSE06, in the bulk crystal, on HSE06's scale, with no like correction to the defect's levels": {"known_error": "G₀W₀'s edges aren't shown to be better than the hybrids'. It has no vertex terms or vibrations, its gap of Si is 1.41 eV, or 26% over the 1.12 measured at room temperature, and a start from r²SCAN made seven crystals' gaps 6 to 15% narrower.", "4H-SiC": {"valence": -0.68, "conduction": 3.01}}}, "reaction_energy_at_mid-gap_eV": {"exchanging atoms with Cl₂ molecules and O₂ molecules": {"HSE06": -0.41, "HISS": -0.53, "r²SCAN": -0.23}}, "effect on the gap of 4H-SiC": {"bare, it has a deep level in the gap; with the passivant, it is neutral across the gap": ["HSE06", "HISS", "r²SCAN"]}, "lowest_held_charges_as_the_Fermi_level_rises_through_that_gap": {"bare": {"HSE06": ["0", "−1"], "HISS": ["0", "−1"], "TASK": ["0", "−1"], "r²SCAN": ["0", "−1"]}, "passivated": {"HSE06": ["0"], "HISS": ["0"], "r²SCAN": ["0"]}}, "charge_transition_levels_eV": {"bare": {"0/−1": {"HSE06": 1.09, "HISS": 1.53, "TASK": 0.44, "r²SCAN": 0.59}}, "passivated": "No deep level was found."}, "agreement_of_the_functionals": {"all_give_the_reaction_with_the_elements_one_sign": true, "all_give_one_effect_on_the_gap": true}, "bare_at_mid-gap_in_HSE06": [{"charge": "−1", "net_spin_moment_mu_B": 0, "atoms": [{"atom": "O190", "bonds_angstrom": {"Si200": 1.528}, "iao_charge": -1.03, "iao_charge_in_the_clean_stack": -0.85}], "largest_move_of_a_host_atom_angstrom": {"within 5 Å": 0.26, "beyond": 0.11}, "localised_orbitals": [{"eV": -0.56, "spin": "both", "filling": 1.0, "share_on_the_near_atoms": 0.44, "largest_shares": {"O190": 0.32}}, {"eV": 1.03, "spin": "both", "filling": 1.0, "share_on_the_near_atoms": 0.99, "largest_shares": {"O190": 0.82}}, {"eV": 1.03, "spin": "both", "filling": 1.0, "share_on_the_near_atoms": 0.98, "largest_shares": {"O190": 0.83}}], "included_correction_for_periodic_images_eV": 0.18}], "passivated_in_HSE06": [{"charge": "0", "net_spin_moment_mu_B": 0, "atoms": [{"atom": "Cl283", "bonds_angstrom": {"Si200": 1.992}, "iao_charge": -0.27}], "new_bonds_angstrom": {"Si200–Cl283": 1.99}, "largest_move_of_a_host_atom_angstrom": {"within 5 Å": 0.27, "beyond": 0.1}, "included_correction_for_periodic_images_eV": 0.0, "near_atoms_angstrom": {"Cl283": [0.0, 0.0, 0.0], "Si200": [-1.73, 0.89, 0.42], "O267": [2.64, -0.92, -0.28], "O227": [-2.22, 0.26, 1.82], "O279": [1.44, 0.38, -2.47], "O278": [-2.8, 0.49, -0.71], "O244": [-1.5, 2.49, 0.47], "O269": [1.44, 1.76, 2.12], "O221": [1.43, -2.36, 1.57], "Si219": [2.49, -0.75, -1.89], "O234": [-1.01, -1.89, -2.53], "O265": [-0.54, -1.39, 3.16], "Si192": [-1.54, -0.11, 3.24], "O229": [-1.0, -3.45, -0.4], "Si217": [2.85, -2.09, 0.85], "Si202": [0.33, -2.68, 2.72], "O223": [-0.63, 1.16, 3.66]}}], "run_times": ["r²SCAN relaxation in our DFT code, 9 runs (281 to 282 atoms): 45 to 299 s each on 16 vCPUs (AMD EPYC, Intel Xeon 6975P-C).", "search of the defect's forms with the learned potential PET-MAD, 2 runs (281 atoms): 231 to 234 s each on 16 vCPUs (AMD EPYC, Intel Xeon).", "r²SCAN single point with a search for lower states in our DFT code, 4 runs (281 to 282 atoms): 97 to 205 s each on 16 vCPUs (AMD EPYC).", "r²SCAN rough single points on the proposed forms in our DFT code, 2 runs (281 atoms): 103 to 107 s each on 16 vCPUs (AMD EPYC, Intel Xeon).", "HSE06 relaxation in our DFT code, 3 runs (281 to 282 atoms): 220 to 667 s each on 16 vCPUs (AMD EPYC).", "HSE06 single point with a search for lower states in our DFT code, 3 runs (281 to 282 atoms): 29 to 55 s each on one H200.", "HSE06 relaxation in our DFT code, 2 runs (281 atoms): 16 to 19 s each on one H200.", "HISS single point with a search for lower states in our DFT code, 3 runs (281 to 282 atoms): 53 to 82 s each on one H200.", "TASK single point with a search for lower states in our DFT code, 3 runs (281 to 282 atoms): 84 to 277 s each on 16 vCPUs (AMD EPYC).", "HSE06 single point with a search for lower states in our DFT code (281 atoms): 567 s on 32 vCPUs (AMD EPYC).", "HISS single point with a search for lower states in our DFT code (281 atoms): 709 s on 32 vCPUs (Intel Xeon)."]}